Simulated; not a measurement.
{"formula": "Ta2NbRh3", "space_group": "Pmma", "property": "optical response and colour of a metal", "method": {"name": "r²SCAN", "program": "dft", "known_error": "In our tests on 21 metals, its reflectance near 633 nm missed the measured one by 4 percentage points in the median, but by 19 to 28 in copper, TiN and AuAl₂, and in an earlier test by 38 in VN."}, "notes": ["The spectrum is that of independent particles, without local fields or spin–orbit coupling. The free electrons' damping isn't calculated, but taken as 0.1 eV. The transitions between bands are smeared by 0.1 eV, and their lifetimes, which would smooth peaks and dips, are left out.", "A reflectance is a flat surface's at normal incidence, and the colour is that of its mirror reflection in daylight. They and ε are means over polarisations. The film is free-standing and has that mean ε, and the sunlight is AM1.5G. The sphere is far smaller than the wavelength, and a value for a range is a mean over photon energy.", "The lowest plasmon is taken as the first energy at which ε₁ rises through zero with an ε₂ under 2, or under 5 if that zero is sharp. The strongest peak of energy loss can lie far higher. Over 8 eV ε₁ often grazes zero, so the plasmon can be many eV wide, and another zero could have counted. Its energy hasn't been tested against measurement."], "values": {"unscreened_plasma_energy_of_free_electrons_eV": 5.2, "least_unscreened_plasma_energy_over_polarisations_eV": 4.16, "polarisation_of_plasmon_and_onset": "along b", "lowest_plasmon_eV": 10.21, "interband_onset_eV": null, "reflectance_percent": {"450 nm": 56, "550 nm": 57, "633 nm": 59, "650 nm": 60}, "permittivity_at_633_nm": {"ε1": -2.6, "ε2": 26}, "interband_ε2": {"0.5 eV": 118, "0.75 eV": 88, "1 eV": 50, "1.25 eV": 30, "1.5 eV": 29, "2 eV": 25, "3 eV": 19, "5 eV": 14}, "plasmonic_quality_−ε1/ε2_at_633_nm": 0.1, "colour_CIELAB": {"L*": 81, "a*": 1, "b*": 1, "C*": 2}, "sunlight_absorbed_by_an_opaque_piece_percent": 35, "daylight_through_a_10_nm_film_percent": 18, "width_of_hyperbolic_range_eV": 0.0, "absorption_of_a_small_sphere_in_water_um2_per_um3": {"400 to 700 nm": 11, "700 to 1350 nm": 4.2}, "mean_interband_ε2_from_800_to_2500_nm": 58}, "structure": {"cell": {"a": 13.697, "b": 2.846, "c": 4.815}, "sites": [["Ta", "4i", 0.0864, 0, 0.1789], ["Nb", "2e", 0.25, 0, 0.5589], ["Rh", "2f", 0.25, 0.5, 0.0438], ["Rh", "4j", 0.0807, 0.5, 0.6814]], "relaxed_in": "r²SCAN", "starting_structure": "a calculated one, made by putting other elements into a structure from the Materials Project or the Crystallography Open Database and relaxing it with the learned potential PET-OMat"}, "ground_state": {"method": "r²SCAN", "program": "dft", "energy_above_hull_meV_per_atom": 37, "magnetic_order": "none"}, "notes_on_the_results": {"notes": ["The free electrons' plasma energy is 5.20 eV (4.2 along a, 6.0 along b and 5.3 along c). The plasmon is given for light polarised along b, where the crystal conducts best. With the transitions between bands, the lowest plasmon lies at 10.21 eV, where that polarisation's ε₁ rises through zero and ε₂, with the free electrons' part, is 1.4.", "For light polarised along b, the ε₂ of the transitions between bands is already over 1 at 0.3 eV, the lowest energy that is looked at, so no onset is given. A clear window, in which it stays under 1 just above the plasmon, is looked for only where the plasmon lies under 5 eV.", "At 633 nm, by axis, ε is −4.0 + 25i along a, −5.0 + 32i along b and 1.2 + 22i along c. Depending on the polarisation, it reflects 60% along a, 64% along b and 54% along c, a contrast of 10 points.", "The absorption of a small sphere of it in water has no strong, clear peak between 0.5 and 5 eV, but rises to 38 μm² per μm³ by 5 eV. The sphere's plasmon needs ε₁ near −3.5 and a small ε₂.", "From 1.83 eV to 4.10 eV, ε₁ is negative for one polarisation and positive for another. But to count as hyperbolic it has to be larger in size than ε₂ in both, and no such range is 0.05 eV wide. Within that stretch it comes nearest at 3.52 eV, where ε is −1.1 + 16i along a, −3.9 + 16i along b and 2.1 + 17i along c."]}, "run_times": {"this_property": ["r²SCAN single point with independent-particle optics (12 atoms, 336 k-points, 168-point k-mesh for the optics, 213 bands, k·p interpolation between the k-points): 3.9 min on 4 vCPUs (AMD EPYC)."]}}